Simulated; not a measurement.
{"formula": "Ca3MgBr6Cl2", "space_group": "C2/m", "property": "orbital make-up of the electronic states", "method": {"name": "r²SCAN+rVV10, with Löwdin's projections of the states", "program": "our DFT code", "known_error": "In our tests on 61 crystals, our DFT code and VASP agreed within 0.05 eV on a centre and 1 point on a share nine times in ten, but another choice of orbitals often changes a share by 10 to 60% of itself, and typically moves a centre by 0.1 eV, or by 0.3 for an early metal's d and 0.7 for a metal's p."}, "notes": ["Our DFT code projects the states on free atoms' orbitals, made orthogonal by Löwdin's method, and our own script averages over energy, so counts and shares are approximate.", "A shell's centre is the mean energy of the middle 80% of its filled states, over all its element's atoms, and its marks are the means around their 10% and 90% points. Its count includes its share of the bonds, so a formally empty shell has one too.", "Energies are from the valence-band top, and states are counted down to −17 eV. A shell may have gaps between its marks, so its centre is a mean and needn't be a level. Weight in a distant band can pull a mark far out, and the centre too.", "The shares of the highest filled and the lowest empty state are means over any states that are degenerate with them. Those within 0.3 eV can differ, since a flatter band nearby can outweigh that state.", "The empty d shell of Ca is projected on for the shares, and not for the counts.", "The d shell of Ca is wide enough to take in part of the neighbours' states, so its weight in the filled states can be too high.", "These states are calculated without spin–orbit coupling, which would split Br 4p.", "The remaining notes are on the crystal's structure and ground state.", "The gap of a halide in r²SCAN+rVV10 is typically 25 to 35% too narrow, by our tests."], "caution": "Some of these results are doubtful; see the notes after them.", "structure": {"cell": {"a": 13.918, "b": 8.107, "c": 6.24, "beta": 93.31}, "sites": [["Ca", "2a", 0, 0, 0], ["Ca", "4f", 0.25, 0.25, 0.5], ["Mg", "2d", 0, 0.5, 0.5], ["Br", "4i", 0.3496, 0, 0.7446], ["Br", "8j", 0.0833, 0.2612, 0.7497], ["Cl", "4i", 0.1679, 0, 0.2554]], "relaxed_in": "r²SCAN+rVV10", "starting_structure": "a calculated one from the Alexandria database"}, "values": {"filled_shells": {"Br 4p": {"electrons_per_atom": 5.7, "centre_eV": -1.34, "lower_mark_eV": -2.6, "upper_mark_eV": -0.3}, "Cl 3p": {"electrons_per_atom": 5.8, "centre_eV": -1.93, "lower_mark_eV": -2.7, "upper_mark_eV": -1.0}}, "shares_within_0.3_eV_of_the_valence_band_top_percent": {"Br 4p": 94, "Cl 3p": 3, "Ca 3d": 2, "the rest": 1}, "shares_within_0.3_eV_of_the_conduction_band_bottom_percent": {"Ca 3d": 55, "Br 4p": 2, "the rest": 43}, "shares_of_the_highest_filled_state_percent": {"Br 4p": 93, "Cl 3p": 6, "the rest": 1}, "shares_of_the_lowest_empty_state_percent": {"Ca 3d": 47, "Br 4p": 1, "the rest": 51}}, "ground_state": {"method": "r²SCAN+rVV10", "program": "our DFT code", "energy_above_hull_meV_per_atom": 27, "magnetic_order": "none"}, "notes_on_the_results": {"notes": ["The rest of the states lies in shells that aren't named, such as most elements' outer s, or in no orbital, as between the atoms. At the conduction-band bottom it is so large that the named shells are a poor description. Most metals' empty p shells aren't projected on, so their neighbours' counts and shares take in part of that weight."]}, "run_times": {"this_property": ["Our DFT code, r²SCAN+rVV10 single point with density of states, 2 runs (12 atoms, 4×4×4 k-mesh, 576-point k-mesh for the density of states): 40 to 41 s each on 16 vCPUs (Intel Xeon).", "Of these, the runs added for the analysis of the shells (methods run: r²SCAN+rVV10) used 11 vCPU-minutes.", "Of these, the runs added for the analysis of the band edges (methods run: r²SCAN+rVV10) used 11 vCPU-minutes.", "A calculation may also rest on runs that weren't added for it."]}}